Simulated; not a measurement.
{"formula": "YTa3O9", "space_group": "P1", "property": "elastic stiffness", "method": {"name": "r²SCAN, from the stresses under strains of about 1% with the atoms relaxed, at 0 K", "program": "dft", "known_error": "In our tests of r²SCAN on semiconductors and insulators without moments, the bulk modulus was typically 6% from the measured one (167 crystals), and the shear modulus 4%, mostly too high (57)."}, "notes": ["The constants are the independent ones, in Voigt's notation, with x along a and y in the plane of a and b.", "The first three moduli are a polycrystal's, as Hill's means of Reuss's and Voigt's bounds, and they give the sound speeds and the Debye temperature. The hydrostatic bulk modulus is a single crystal's, in the limit of zero pressure. The minimum conductivity is Cahill's estimate of what vibrations alone would carry in the same solid fully disordered, at high temperature, and isn't the crystal's.", "An elastically stable crystal can still have unstable vibrations.", "The values leave out spin–orbit coupling.", "The remaining notes are on the crystal's structure and ground state.", "In a wide-gap oxide of Ti, V, Nb, Ta, Mo or W, the gap in r²SCAN is typically 0 to 15% below the measured edge of absorption, by our tests."], "caution": "The crystal's structure or ground state is in some doubt; see the notes after the results.", "structure": {"cell": {"a": 5.415, "b": 8.756, "c": 8.772, "alpha": 66.19, "beta": 72.02, "gamma": 71.57}, "sites": [["Y", "1a", 0, 0, 0], ["Y", "1a", 0.3421, 0.3256, 1.0008], ["Ta", "1a", 0.1089, 0.5557, 0.2487], ["Ta", "1a", 0.2785, 0.724, 0.7469], ["Ta", "1a", 0.4322, 0.8736, 0.2598], ["Ta", "1a", 0.5997, 0.0456, 0.7484], ["Ta", "1a", 0.7727, 0.2153, 0.2638], ["Ta", "1a", 0.9429, 0.3948, 0.7307], ["O", "1a", 0.1332, 0.5353, 0.7431], ["O", "1a", 0.0673, 0.0091, 0.2598], ["O", "1a", 0.1786, 0.6123, 0.9994], ["O", "1a", 0.238, 0.189, 0.739], ["O", "1a", 0.3239, 0.6844, 0.2572], ["O", "1a", 0.3759, 0.8032, 0.5004], ["O", "1a", 0.4893, 0.8535, 0.7583], ["O", "1a", 0.4542, 0.3811, 0.2174], ["O", "1a", 0.4352, 0.9721, 1.0018], ["O", "1a", 0.5906, 0.522, 0.7896], ["O", "1a", 0.5868, 0.0818, 0.1895], ["O", "1a", 0.6915, 0.1351, 0.5046], ["O", "1a", 0.7127, 0.206, 0.8135], ["O", "1a", 0.8184, 0.7601, 0.2082], ["O", "1a", 0.9471, 0.2728, 0.9987], ["O", "1a", 0.9603, 0.9005, 0.7839], ["O", "1a", 0.9826, 0.361, 0.2417], ["O", "1a", 0.9738, 0.469, 0.4933]], "relaxed_in": "r²SCAN", "starting_structure": "a calculated one from the Materials Project"}, "values": {"bulk_modulus_GPa": 166, "shear_modulus_GPa": 77.1, "young_modulus_GPa": 200, "poisson_ratio": 0.3, "elastically_stable": true, "elastic_constants_GPa": {"C11": 229, "C12": 133, "C13": 93.8, "C22": 284, "C23": 85.2, "C33": 376, "C44": 54.0, "C55": 54.7, "C66": 116, "C14": 5.4, "C15": -1.0, "C16": -8.0, "C24": 7.0, "C25": -4.0, "C26": -15.5, "C34": 14.7, "C35": -9.9, "C36": 14.1, "C45": 3.5, "C46": 3.4, "C56": 1.1}, "density_g_per_cm3": 7.3, "hydrostatic_bulk_modulus_GPa": 163, "bulk_modulus_bounds_GPa": [163, 168], "shear_modulus_bounds_GPa": [70.8, 83.4], "universal_anisotropy_index": 0.93, "bulk_over_shear_modulus": 2.15, "young_moduli_along_x_y_z_GPa": [158, 202, 325], "linear_compressibilities_along_x_y_z_per_TPa": [2.68, 1.83, 1.62], "longitudinal_sound_speed_km_per_s": 6.06, "transverse_sound_speed_km_per_s": 3.25, "mean_sound_speed_km_per_s": 3.63, "debye_temperature_K": 453, "minimum_lattice_thermal_conductivity_W_per_m_K": 1.2}, "ground_state": {"method": "r²SCAN", "program": "dft", "energy_above_hull_meV_per_atom": 46, "magnetic_order": "none"}, "notes_on_the_results": {"notes": ["The remaining notes are on the crystal's structure and ground state.", "The crystal's relaxation moved far from the starting structure.", "Another structure of this formula, one from the Materials Project in space group P2_1/m, lies 45 meV per atom below the crystal."]}, "run_times": {"this_property": ["r²SCAN relaxation in a fixed cell for the elastic constants, 13 runs (26 atoms, 64 k-points): from 21 s (2 steps) to 57 s (6 steps) on 16 vCPUs, summing to 9.2 min."]}}